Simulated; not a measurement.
{"material": "CuPd(110) on Ga₂O₃(100) (β-gallia structure)", "family": "metal films on oxides and halides", "design": {"metal": "CuPd(110)", "substrate": "Ga2O3(100)"}, "interface": "CuPd(110) on Ga₂O₃(100) (β-gallia structure)", "metal_structure": "caesium chloride", "model": "A clean film on a clean face, at 0 K. It is strained to a common cell with at least six of its atoms to a layer, and never to a smaller one or a multiple of that, even where the two lattices match, so it usually meets the face at many different sites. The work of adhesion is the work to part them, or twice the metal's surface energy if that is less. The contact angle follows from it by the Young–Dupré equation.", "method": "r²SCAN+rVV10 with PAW at 450 eV, in the DFT code. The learned potential PET-MAD searched for the face's reconstruction and the film's placing, and DFT relaxed the lowest that it found, with the ceramic's lower half held and the film's outer layers rigid. There is no dipole correction. Each material's crystal and surface energy, and an insulator's band edges, were calculated once beforehand, and aren't among this design's timed runs.", "check_against_measurements": {"summary": "The work of adhesion was compared with published wetting, mostly read at second hand (Harding 1970, Ogino 1973, Li 1992, Gladkikh 2015, and others). Nearly all is of liquid drops, whose works were divided by 0.78, the median ratio of the liquids' measured tensions to the calculated surface energies. On 46 pairs, changes were 0.73 J/m² off, against 0.84 for predicting none, but changes of substrate alone were no better than predicting none, and Fe, Co and Ni on silica came out about 1 J/m² too low. So the least change is supported only for a change of metal. A single contact angle, fitted to all pairs, does better, at 0.60. Pairs that reacted in the laboratory were left out, though some are allowed here, such as Ti on MgO. The angle was not scored, and the height and the barrier are unchecked. Three pairs that were found later, on Y₂O₃ and BaTiO₃, were missed by 0.4 to 0.6 J/m², and leave those figures nearly as they are. Only 16 of the listed crystals were compared, so the rest are unchecked, as are films of Sb, Bi and compounds.", "properties": {"work of adhesion": {"bar": "missed, with an error in a change of 0.73 J/m² where at most 0.45 was allowed, and 73% of signs right where 80% were needed", "least_change_taken_as_resolved": "0.8 J/m²"}}, "failed": {"a work of adhesion's change between two substrates": "an error in a change of 0.68 J/m², against a bar of 0.45 and 0.60 for predicting no change"}}, "known_limit": "The work to part is the strained film's, while the metal's surface energy is the unstrained one. The contact angle, the cap on the work of adhesion and any interface energy therefore mix the two, and may be biased where the strain changes the film's area by over 5%, as it does in this cell. The size of that bias wasn't calculated.", "warnings": ["A barrier below about 1 eV may be no barrier at all, since r²SCAN's Fermi level stops near its own conduction edge, which lies up to 0.8 eV below HSE06's.", "The film is perfectly ordered, and none of its elements is let gather at a face. Its contact angle is only formal."], "work_of_adhesion_J_per_m2": 0.96, "work_to_part_J_per_m2": 0.96, "work_to_part_before_sides_relax_J_per_m2": 1.13, "work_to_part_by_PET_MAD_J_per_m2": 0.62, "given_back_as_sides_relax_J_per_m2": {"film": 0.04, "ceramic": 0.13}, "contact_angle_degrees": 121, "metal_surface_energy_J_per_m2": 1.95, "ceramic_surface_energy_mean_of_both_faces_J_per_m2": 0.88, "first_layer_above_highest_ceramic_atom_angstrom": 2.3, "first_layer_to_nearest_ceramic_atom": {"Cu–O": {"least_angstrom": 2.18, "mean_angstrom": 2.42, "film_atoms": 6, "film_atoms_near_the_least": 4, "near_means_within_angstrom": 0.35}, "Cu–Ga": {"least_angstrom": 2.95, "mean_angstrom": 2.99, "film_atoms": 6, "film_atoms_near_the_least": 6, "near_means_within_angstrom": 0.35}, "Pd–O": {"least_angstrom": 2.83, "mean_angstrom": 3.02, "film_atoms": 6, "film_atoms_near_the_least": 5, "near_means_within_angstrom": 0.35}, "Pd–Ga": {"least_angstrom": 2.54, "mean_angstrom": 3.09, "film_atoms": 6, "film_atoms_near_the_least": 3, "near_means_within_angstrom": 0.35}}, "in_the_top_angstrom_of_a_cell_of_the_bare_face": "2 O and 2 Ga", "area_angstrom2": 70.3, "film_principal_strains": [-0.0232, -0.0361], "angle_as_laid_between_film_shortest_in_plane_bond_and_face_shortest_repeat_degrees": 35.6, "k_mesh": [4, 2, 1], "electron_barrier_with_HSE06_edges_eV": 0.81, "ceramic_HSE06_gap_on_its_mesh_eV": 4.26, "barrier_range_over_the_middle_atoms_eV": 0.54, "barrier_definition": "The bulk's HSE06 conduction edge, lined up on the electrostatic potential at the slab's middle atoms, less the slab's r²SCAN+rVV10 Fermi level. The range is the span of those atoms' line-ups. That span is between single sites of a thin, relaxed slab, and isn't the mean's error. In 173 test designs the innermost atoms alone moved the mean by at most about 0.25 eV.", "bulk_HSE06_and_r2SCAN_edges_seconds_on_16_CPUs": 66, "crystals": ["Ga₂O₃ is indexed in C2/m, with a = 12.210 Å, b = 3.032 Å, c = 5.794 Å, β = 103.8°, as DFT relaxed it.", "CuPd is indexed in Pm-3m, with a = 2.966 Å, as DFT relaxed it. It started from the Crystallography Open Database's entry 9008813, which PET-MAD relaxed first."], "structure_relaxed_by_PET_MAD": {"cell_angstrom": [[0.0, 5.794, 0.0], [-12.129, 0.0, 0.0], [0.0, 0.0, 29.86]], "elements": ["O", "O", "O", "O", "O", "O", "O", "O", "Ga", "Ga", "Ga", "Ga", "Ga", "Ga", "Ga", "Ga", "O", "O", "O", "O", "O", "O", "O", "O", "Ga", "Ga", "Ga", "Ga", "Ga", "Ga", "Ga", "Ga", "O", "O", "O", "O", "O", "O", "O", "O", "O", "O", "O", "O", "O", "O", "O", "O", "Ga", "Ga", "Ga", "Ga", "Ga", "Ga", "Ga", "Ga", "O", "O", "O", "O", "O", "O", "O", "O", "Ga", "Ga", "Ga", "Ga", "Ga", "Ga", "Ga", "Ga", "O", "O", "O", "O", "O", "O", "O", "O", "Pd", "Pd", "Pd", "Pd", "Pd", "Pd", "Cu", "Cu", "Cu", "Cu", "Cu", "Cu", "Pd", "Pd", "Pd", "Pd", "Pd", "Pd", "Cu", "Cu", "Cu", "Cu", "Cu", "Cu", "Pd", "Pd", "Pd", "Pd", "Pd", "Pd", "Cu", "Cu", "Cu", "Cu", "Cu", "Cu", "Pd", "Pd", "Pd", "Pd", "Pd", "Pd", "Cu", "Cu", "Cu", "Cu", "Cu", "Cu"], "positions_angstrom": [[-9.098, 5.622, 5.5], [-6.066, 5.622, 5.5], [-3.034, 5.622, 5.5], [-0.001, 5.622, 5.5], [-9.095, 3.113, 5.521], [-6.063, 3.113, 5.521], [-3.031, 3.113, 5.521], [-12.127, 3.113, 5.521], [-7.582, 4.37, 5.765], [-4.549, 4.37, 5.765], [-1.517, 4.37, 5.765], [-10.614, 4.37, 5.765], [-9.096, 1.465, 6.404], [-6.063, 1.465, 6.404], [-3.031, 1.465, 6.404], [-12.128, 1.465, 6.404], [-7.58, 1.456, 7.475], [-4.548, 1.456, 7.475], [-1.515, 1.456, 7.475], [-10.612, 1.456, 7.475], [-7.58, 4.403, 7.658], [-4.548, 4.403, 7.658], [-1.515, 4.403, 7.658], [-10.612, 4.403, 7.658], [-9.096, 4.366, 8.669], [-6.064, 4.366, 8.669], [-3.032, 4.366, 8.669], [-12.128, 4.366, 8.669], [-7.581, 1.556, 9.451], [-4.548, 1.556, 9.451], [-1.516, 1.556, 9.451], [-10.613, 1.556, 9.451], [-9.097, 2.764, 9.529], [-6.064, 2.764, 9.529], [-3.032, 2.764, 9.529], [0.0, 2.764, 9.529], [-9.097, 0.158, 9.618], [-6.064, 0.158, 9.618], [-3.032, 0.158, 9.618], [0.0, 0.158, 9.618], [-7.598, 1.34, 11.496], [-4.564, 1.325, 11.464], [-1.504, 1.324, 11.462], [-10.598, 1.339, 11.493], [-7.599, 4.527, 11.59], [-4.566, 4.534, 11.538], [-1.506, 4.533, 11.534], [-10.599, 4.529, 11.586], [-9.099, 5.747, 11.626], [-6.077, 5.738, 11.613], [-3.036, 5.73, 11.597], [0.006, 5.737, 11.61], [-7.607, 2.924, 12.466], [-4.572, 2.924, 12.386], [-1.503, 2.923, 12.382], [-10.591, 2.924, 12.459], [-9.102, 2.906, 13.578], [-6.068, 2.903, 13.481], [-3.036, 2.901, 13.399], [-12.133, 2.904, 13.47], [-9.099, 0.056, 13.63], [-6.072, 0.054, 13.584], [-3.034, 0.049, 13.544], [0.002, 0.054, 13.58], [-7.57, 0.04, 14.632], [-4.538, 0.035, 14.587], [-1.53, 0.034, 14.587], [-10.629, 0.04, 14.629], [-9.108, 2.931, 15.519], [-6.008, 2.929, 15.39], [-3.037, 2.926, 15.289], [-0.069, 2.93, 15.374], [-7.527, 4.238, 15.616], [-4.51, 4.214, 15.511], [-1.562, 4.213, 15.509], [-10.687, 4.24, 15.613], [-7.53, 1.626, 15.635], [-4.509, 1.638, 15.537], [-1.559, 1.64, 15.53], [-10.681, 1.626, 15.631], [-9.151, 5.863, 18.112], [-5.108, 5.867, 18.004], [-13.194, 5.868, 18.009], [-9.15, 2.971, 18.101], [-5.137, 2.972, 18.008], [-13.166, 2.97, 17.998], [-11.143, 4.437, 17.689], [-7.158, 4.435, 17.696], [-3.087, 4.406, 17.992], [-11.139, 7.294, 17.704], [-7.159, 7.295, 17.712], [-3.088, 7.332, 17.985], [-11.187, 5.87, 20.0], [-7.122, 5.869, 19.998], [-3.087, 5.873, 20.125], [-11.178, 2.975, 20.001], [-7.127, 2.975, 20.006], [-3.091, 2.973, 20.137], [-9.154, 4.431, 20.206], [-5.111, 4.427, 20.128], [-13.196, 4.421, 20.124], [-9.153, 7.31, 20.204], [-5.114, 7.316, 20.128], [-13.194, 7.322, 20.127], [-9.164, 5.873, 22.263], [-5.121, 5.873, 22.263], [-13.207, 5.873, 22.263], [-9.164, 2.976, 22.263], [-5.121, 2.976, 22.263], [-13.207, 2.976, 22.263], [-11.185, 4.425, 22.263], [-7.142, 4.425, 22.263], [-3.099, 4.425, 22.263], [-11.185, 7.322, 22.263], [-7.142, 7.322, 22.263], [-3.099, 7.322, 22.263], [-11.185, 5.873, 24.36], [-7.142, 5.873, 24.36], [-3.099, 5.873, 24.36], [-11.185, 2.976, 24.36], [-7.142, 2.976, 24.36], [-3.099, 2.976, 24.36], [-9.164, 4.425, 24.36], [-5.121, 4.425, 24.36], [-13.207, 4.425, 24.36], [-9.164, 7.322, 24.36], [-5.121, 7.322, 24.36], [-13.207, 7.322, 24.36]]}, "structure_relaxed_by_DFT": {"cell_angstrom": [[0.0, 5.794, 0.0], [-12.129, 0.0, 0.0], [0.0, 0.0, 29.86]], "elements": ["O", "O", "O", "O", "O", "O", "O", "O", "Ga", "Ga", "Ga", "Ga", "Ga", "Ga", "Ga", "Ga", "O", "O", "O", "O", "O", "O", "O", "O", "Ga", "Ga", "Ga", "Ga", "Ga", "Ga", "Ga", "Ga", "O", "O", "O", "O", "O", "O", "O", "O", "O", "O", "O", "O", "O", "O", "O", "O", "Ga", "Ga", "Ga", "Ga", "Ga", "Ga", "Ga", "Ga", "O", "O", "O", "O", "O", "O", "O", "O", "Ga", "Ga", "Ga", "Ga", "Ga", "Ga", "Ga", "Ga", "O", "O", "O", "O", "O", "O", "O", "O", "Pd", "Pd", "Pd", "Pd", "Pd", "Pd", "Cu", "Cu", "Cu", "Cu", "Cu", "Cu", "Pd", "Pd", "Pd", "Pd", "Pd", "Pd", "Cu", "Cu", "Cu", "Cu", "Cu", "Cu", "Pd", "Pd", "Pd", "Pd", "Pd", "Pd", "Cu", "Cu", "Cu", "Cu", "Cu", "Cu", "Pd", "Pd", "Pd", "Pd", "Pd", "Pd", "Cu", "Cu", "Cu", "Cu", "Cu", "Cu"], "positions_angstrom": [[-9.098, 5.622, 5.5], [-6.066, 5.622, 5.5], [-3.034, 5.622, 5.5], [-0.001, 5.622, 5.5], [-9.095, 3.113, 5.521], [-6.063, 3.113, 5.521], [-3.031, 3.113, 5.521], [-12.127, 3.113, 5.521], [-7.582, 4.37, 5.765], [-4.549, 4.37, 5.765], [-1.517, 4.37, 5.765], [-10.614, 4.37, 5.765], [-9.096, 1.465, 6.404], [-6.063, 1.465, 6.404], [-3.031, 1.465, 6.404], [-12.128, 1.465, 6.404], [-7.58, 1.456, 7.475], [-4.548, 1.456, 7.475], [-1.515, 1.456, 7.475], [-10.612, 1.456, 7.475], [-7.58, 4.403, 7.658], [-4.548, 4.403, 7.658], [-1.515, 4.403, 7.658], [-10.612, 4.403, 7.658], [-9.096, 4.366, 8.669], [-6.064, 4.366, 8.669], [-3.032, 4.366, 8.669], [-12.128, 4.366, 8.669], [-7.581, 1.556, 9.451], [-4.548, 1.556, 9.451], [-1.516, 1.556, 9.451], [-10.613, 1.556, 9.451], [-9.097, 2.764, 9.529], [-6.064, 2.764, 9.529], [-3.032, 2.764, 9.529], [0.0, 2.764, 9.529], [-9.097, 0.158, 9.618], [-6.064, 0.158, 9.618], [-3.032, 0.158, 9.618], [0.0, 0.158, 9.618], [-7.596, 1.339, 11.468], [-4.564, 1.326, 11.441], [-1.505, 1.326, 11.439], [-10.6, 1.338, 11.466], [-7.598, 4.523, 11.554], [-4.566, 4.527, 11.507], [-1.506, 4.527, 11.504], [-10.6, 4.524, 11.551], [-9.099, 5.742, 11.635], [-6.076, 5.733, 11.618], [-3.035, 5.724, 11.599], [0.006, 5.732, 11.615], [-7.604, 2.925, 12.455], [-4.572, 2.924, 12.386], [-1.502, 2.924, 12.382], [-10.596, 2.925, 12.45], [-9.101, 2.904, 13.535], [-6.07, 2.901, 13.455], [-3.036, 2.899, 13.376], [-12.132, 2.901, 13.445], [-9.102, 0.052, 13.598], [-6.077, 0.05, 13.553], [-3.037, 0.047, 13.512], [0.004, 0.049, 13.549], [-7.573, 0.037, 14.62], [-4.541, 0.032, 14.565], [-1.53, 0.031, 14.562], [-10.632, 0.037, 14.618], [-9.106, 2.93, 15.491], [-6.016, 2.926, 15.383], [-3.036, 2.921, 15.282], [-0.058, 2.925, 15.37], [-7.534, 4.228, 15.567], [-4.51, 4.205, 15.451], [-1.56, 4.204, 15.446], [-10.677, 4.227, 15.562], [-7.536, 1.633, 15.584], [-4.511, 1.639, 15.477], [-1.558, 1.639, 15.472], [-10.675, 1.633, 15.58], [-9.149, 5.859, 18.038], [-5.084, 5.863, 17.949], [-13.207, 5.864, 17.94], [-9.142, 2.965, 18.032], [-5.143, 2.967, 17.945], [-13.154, 2.967, 17.938], [-11.141, 4.436, 17.721], [-7.15, 4.442, 17.716], [-3.083, 4.378, 17.949], [-11.14, 7.285, 17.728], [-7.151, 7.278, 17.724], [-3.084, 7.35, 17.951], [-11.182, 5.863, 19.975], [-7.119, 5.863, 19.971], [-3.084, 5.864, 20.062], [-11.177, 2.967, 19.969], [-7.122, 2.967, 19.967], [-3.085, 2.968, 20.079], [-9.15, 4.424, 20.129], [-5.107, 4.422, 20.06], [-13.192, 4.42, 20.054], [-9.15, 7.303, 20.127], [-5.107, 7.308, 20.06], [-13.192, 7.309, 20.054], [-9.156, 5.865, 22.194], [-5.113, 5.865, 22.194], [-13.199, 5.865, 22.194], [-9.156, 2.968, 22.194], [-5.113, 2.968, 22.194], [-13.199, 2.968, 22.194], [-11.178, 4.416, 22.194], [-7.134, 4.416, 22.194], [-3.091, 4.416, 22.194], [-11.178, 7.313, 22.194], [-7.134, 7.313, 22.194], [-3.091, 7.313, 22.194], [-11.178, 5.865, 24.291], [-7.134, 5.865, 24.291], [-3.091, 5.865, 24.291], [-11.178, 2.968, 24.291], [-7.134, 2.968, 24.291], [-3.091, 2.968, 24.291], [-9.156, 4.416, 24.291], [-5.113, 4.416, 24.291], [-13.199, 4.416, 24.291], [-9.156, 7.313, 24.291], [-5.113, 7.313, 24.291], [-13.199, 7.313, 24.291]]}, "run_times": ["search of a film's placings with PET-MAD (128 atoms): 94 s on 16 vCPUs (AMD EPYC).", "r²SCAN+rVV10 relaxation of a slab, 5 runs (48 to 128 atoms): 40 to 580 s each on 16 vCPUs (AMD EPYC, Intel Xeon).", "r²SCAN+rVV10 levels of a slab (128 atoms): 120 s on 16 vCPUs (Intel Xeon)."]}